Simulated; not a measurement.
{"material": "amorphous SiO₂/largely crystalline HfO₂ with an oxide layer of 75% Mo and 25% Te", "family": "dipole layers between amorphous silica and largely crystalline hafnia", "design": {"dopant": "Te", "codopant": "Mo", "share": 75}, "added_cations_1e14_per_cm2": {"Mo": 5.44, "Te": 1.81}, "method": "Learned potentials made this structure. NEP89 quenched the two films, and PET-MAD relaxed them, and then, with every mass set to 25 u, melted the middle of the stack at 5000 K, held it at 3200 K for 4.5 ps, cooled it to 1400 K in 9 ps and then to 100 K, and relaxed it. r²SCAN at 500 eV (PAW, Γ point, dipole correction) then relaxed it for up to 12 steps, towards 0.12 eV/Å. Atoms tagged 0 stayed where the potentials put them, and those tagged 2 moved as one body. The undoped stacks' and crystalline oxides' values were calculated beforehand in the DFT code, with the same PAW files. A threshold shift is the vacuum step of a blank, which is the same stack with a layer of HfO₂, less this stack's.", "check_against_measurements": "This method missed its check: for six elements, differences between mean shifts were 0.32 V off, where 0.25 was allowed and predicting no change gives 0.44. That supports a large change's direction, and not its size. The other quantities are unchecked. No measured shift was compared for Mo. No measured shift was compared for Te.", "limits": "There is no silicon channel, gate metal or fixed charge, and the layer was put at the interface by hand. The potentials have no explicit long-range electrostatics. PET-MAD's energies favour large dipoles more than r²SCAN's do, so it probably exaggerates differences between layers. The slab's free faces can set its gap. The melt's height is fixed by an assumed volume for each oxide, which the added thickness mostly repeats.", "note": "This is one small glass. Its step scatters from glass to glass by 0.6 to 1.2 V, depending on the layer, so only the mean of many is a prediction. A state's shares are as the DFT code divides it among the atoms, and another division would give other shares.", "zero_of_the_shifts": "The blank only adds HfO₂ to HfO₂, which should shift nothing, yet its vacuum step lies 0.26 ± 0.05 V from that of the stack with no layer, for an unknown cause. So the zero of these shifts is unsure by about that much, and those from the blank were mostly more negative than the measured ones.", "threshold_shift_of_all_cells_V": {"mean": -0.479, "standard_error": 0.072, "cells": 123, "mean_from_the_stack_with_no_layer": -0.195}, "r2SCAN": {"vacuum_step_hafnia_less_silica_eV": -0.222, "slab_gap_eV": 2.056, "highest_filled_state_shares": {"Si": 0.0, "O": 0.95, "Hf": 0.05, "Te": 0.0, "Mo": 0.0}, "lowest_empty_state_shares": {"Si": 0.0, "O": 0.38, "Hf": 0.0, "Te": 0.03, "Mo": 0.58}, "threshold_shift_V": -1.182, "largest_force_left_eV_per_angstrom": 0.116, "dopants": {"Mo": {"effective_coordination_number": 3.86, "oxygen_bond_angstrom": 1.78, "share_of_its_oxygens_on_Si": 0.05, "share_of_its_oxygens_on_Hf": 0.36}, "Te": {"effective_coordination_number": 3.81, "oxygen_bond_angstrom": 1.975, "share_of_its_oxygens_on_Si": 0.62, "share_of_its_oxygens_on_Hf": 0.0}}, "Si_O_Si_bridges": 45, "oxygens_on_one_Si": 6, "O_O_bonds": 0}, "structure_from_the_learned_potentials": {"cell_angstrom": [10.5, 10.5, 30.0], "elements": "Si O Si O O Si Si O Si O O O O Si O Si O O O O Si O Si O O Si Si Si O O O O Si O O Si O O O Si O O O Si O Si O O O O O O O Si Si O O O O O O O Si Si Si O Si O O Si O O O Hf O O O Hf Hf O Hf O O O O O O O O O O Hf O O O Hf O O O Hf O O O O O Hf O O O Hf O Hf O Hf Hf O Hf O O O O O Hf Hf O Hf Hf O O O Hf O Hf Hf O O Hf O O O Hf O Hf Hf O O Te Mo Mo O O O O O O O O Te Mo O Mo Mo Mo O O O O O O O O O O O", "tags": "000011000110111111111010000111101010110101001101010011001110000000001100122111212212122122211111112122112221221221221211122211112212211221222111111111111111111111111111111111", "positions_angstrom": [[4.75, 7.036, 8.367], [2.42, 5.132, 5.621], [0.911, 1.338, 5.886], [9.968, 1.146, 5.117], [5.725, 1.697, 13.602], [7.34, 5.665, 9.024], [4.015, 5.354, 5.998], [6.361, 6.863, 8.577], [9.177, 10.267, 5.55], [10.09, 8.19, 9.378], [4.197, 2.1, 11.48], [8.077, 5.046, 7.719], [2.506, 7.616, 11.574], [4.312, 0.613, 10.834], [6.35, 4.81, 10.04], [9.736, 8.696, 10.878], [2.963, 5.162, 10.089], [9.495, 7.473, 11.916], [4.592, 0.75, 9.248], [2.07, 8.744, 9.263], [1.707, 4.758, 9.127], [4.184, 5.686, 7.607], [2.047, 9.031, 10.877], [8.884, 2.545, 7.831], [4.571, 6.675, 5.21], [6.017, 2.934, 5.973], [1.333, 4.062, 6.214], [4.866, 2.79, 12.789], [0.58, 9.431, 11.414], [0.004, 2.548, 16.254], [5.403, 10.25, 11.748], [9.097, 10.41, 7.19], [0.536, 4.201, 11.811], [2.568, 8.235, 5.229], [2.94, 10.334, 11.134], [8.727, 3.839, 6.858], [8.402, 9.626, 10.903], [7.064, 1.105, 9.485], [7.56, 3.459, 5.769], [8.732, 6.11, 11.571], [10.188, 4.301, 6.221], [5.994, 3.853, 12.436], [1.618, 2.688, 5.38], [0.97, 7.788, 8.582], [1.135, 6.198, 8.682], [8.256, 0.698, 10.508], [4.386, 8.223, 7.306], [8.1, 1.538, 11.908], [6.209, 0.022, 7.225], [9.644, 0.95, 9.669], [0.701, 8.116, 7.047], [10.209, 9.089, 5.029], [0.749, 3.987, 10.212], [3.477, 6.48, 10.916], [6.171, 10.5, 5.595], [0.667, 1.459, 7.485], [8.581, 6.078, 9.959], [4.626, 5.948, 11.906], [4.219, 7.391, 9.805], [5.818, 1.536, 5.134], [7.659, 10.104, 5.019], [1.819, 3.884, 7.736], [4.148, 8.184, 5.684], [5.887, 1.155, 8.335], [1.2, 8.951, 5.743], [4.926, 4.071, 5.581], [9.696, 1.158, 8.075], [5.078, 9.391, 5.094], [9.558, 4.804, 12.049], [6.041, 5.212, 11.604], [1.77, 10.483, 5.755], [5.759, 2.565, 7.544], [4.109, 7.659, 21.171], [4.26, 2.436, 24.556], [0.259, 9.44, 22.968], [6.968, 2.414, 19.443], [4.397, 2.122, 18.811], [5.211, 9.392, 20.844], [6.926, 7.686, 23.453], [2.927, 8.761, 15.098], [4.262, 5.935, 24.555], [3.116, 0.687, 24.978], [5.83, 6.077, 15.069], [5.558, 7.685, 24.926], [3.065, 5.934, 14.782], [0.262, 5.938, 22.968], [5.51, 9.439, 22.97], [1.706, 2.441, 19.439], [0.307, 4.186, 24.923], [8.036, 2.436, 23.165], [8.038, 5.937, 23.163], [2.557, 4.373, 19.54], [3.808, 6.013, 19.314], [5.695, 4.196, 16.876], [4.149, 4.025, 20.803], [5.197, 5.911, 20.839], [7.535, 7.017, 17.232], [6.59, 5.854, 19.408], [8.366, 4.187, 24.976], [10.448, 5.958, 20.876], [5.507, 2.438, 22.969], [3.118, 7.688, 24.977], [9.084, 5.963, 19.335], [9.389, 0.826, 20.754], [0.256, 2.436, 22.965], [9.511, 2.436, 24.552], [3.115, 4.187, 24.981], [2.502, 0.268, 17.413], [5.557, 4.186, 24.925], [9.514, 9.436, 24.556], [6.642, 4.17, 21.331], [9.511, 5.936, 24.553], [0.31, 0.688, 24.925], [7.927, 4.275, 19.669], [1.674, 4.187, 23.452], [2.788, 9.438, 23.166], [7.826, 0.45, 19.482], [5.51, 5.936, 22.968], [9.055, 9.304, 19.269], [8.452, 5.527, 15.126], [4.138, 0.76, 20.974], [8.368, 0.689, 24.98], [4.262, 9.437, 24.555], [6.924, 0.687, 23.454], [9.318, 7.688, 21.129], [10.428, 9.449, 20.843], [7.88, 7.624, 19.603], [1.318, 9.492, 19.455], [2.785, 2.438, 23.167], [2.789, 5.936, 23.166], [5.416, 2.38, 20.818], [5.558, 0.688, 24.927], [1.674, 0.686, 23.451], [2.62, 7.687, 19.655], [9.494, 0.342, 13.978], [8.036, 9.437, 23.172], [1.676, 7.687, 23.452], [6.669, 0.61, 21.276], [8.367, 7.684, 24.979], [0.309, 7.688, 24.924], [6.924, 4.187, 23.452], [1.409, 4.214, 21.311], [0.188, 2.455, 20.829], [2.656, 0.564, 19.544], [1.389, 0.705, 21.319], [6.644, 7.673, 21.27], [5.071, 10.227, 13.68], [1.928, 9.27, 16.585], [9.075, 2.569, 17.153], [3.666, 3.476, 13.652], [4.576, 7.584, 16.727], [0.884, 2.999, 12.852], [4.248, 1.94, 15.932], [6.554, 9.372, 19.305], [8.071, 2.34, 15.043], [7.246, 6.104, 12.195], [2.895, 3.991, 17.436], [1.997, 4.208, 14.119], [4.389, 3.039, 17.214], [1.297, 5.93, 19.392], [8.044, 1.126, 13.778], [7.202, 5.631, 16.248], [4.284, 7.232, 15.109], [0.32, 9.5, 16.132], [1.644, 5.266, 12.539], [8.316, 0.977, 17.457], [2.032, 7.83, 17.603], [9.614, 2.837, 18.878], [5.117, 8.25, 13.765], [6.937, 10.109, 14.14], [8.083, 4.169, 17.366], [3.825, 9.348, 19.349], [9.38, 4.111, 21.076], [1.36, 7.682, 21.306]]}, "structure_after_r2SCAN": {"cell_angstrom": [10.5, 10.5, 30.0], "elements": "Si O Si O O Si Si O Si O O O O Si O Si O O O O Si O Si O O Si Si Si O O O O Si O O Si O O O Si O O O Si O Si O O O O O O O Si Si O O O O O O O Si Si Si O Si O O Si O O O Hf O O O Hf Hf O Hf O O O O O O O O O O Hf O O O Hf O O O Hf O O O O O Hf O O O Hf O Hf O Hf Hf O Hf O O O O O Hf Hf O Hf Hf O O O Hf O Hf Hf O O Hf O O O Hf O Hf Hf O O Te Mo Mo O O O O O O O O Te Mo O Mo Mo Mo O O O O O O O O O O O", "tags": "000011000110111111111010000111101010110101001101010011001110000000001100122111212212122122211111112122112221221221221211122211112212211221222111111111111111111111111111111111", "positions_angstrom": [[4.75, 7.036, 8.367], [2.42, 5.132, 5.621], [0.911, 1.338, 5.886], [9.968, 1.146, 5.117], [5.798, 1.384, 13.493], [7.326, 5.644, 9.028], [4.015, 5.354, 5.998], [6.361, 6.863, 8.577], [9.177, 10.267, 5.55], [10.087, 8.148, 9.384], [4.244, 1.921, 11.444], [8.077, 5.046, 7.719], [2.492, 7.486, 11.56], [4.344, 0.454, 10.781], [6.345, 4.748, 10.016], [9.731, 8.627, 10.893], [2.995, 5.079, 10.055], [9.435, 7.418, 11.925], [4.587, 0.677, 9.197], [2.075, 8.72, 9.272], [1.706, 4.738, 9.125], [4.184, 5.686, 7.607], [2.053, 8.925, 10.899], [8.884, 2.545, 7.831], [4.571, 6.675, 5.21], [6.017, 2.934, 5.973], [1.333, 4.062, 6.214], [4.909, 2.533, 12.787], [0.59, 9.331, 11.432], [0.103, 1.72, 16.025], [5.467, 10.038, 11.593], [9.097, 10.41, 7.19], [0.59, 4.084, 11.798], [2.568, 8.235, 5.229], [2.986, 10.19, 11.168], [8.727, 3.839, 6.858], [8.412, 9.586, 10.883], [7.07, 1.085, 9.468], [7.56, 3.459, 5.769], [8.742, 6.012, 11.587], [10.188, 4.301, 6.221], [5.968, 3.662, 12.404], [1.618, 2.688, 5.38], [0.97, 7.788, 8.582], [1.169, 6.198, 8.69], [8.271, 0.649, 10.462], [4.386, 8.223, 7.306], [8.145, 1.491, 11.854], [6.209, 0.022, 7.225], [9.663, 0.919, 9.657], [0.701, 8.116, 7.047], [10.209, 9.089, 5.029], [0.752, 3.948, 10.18], [3.495, 6.371, 10.913], [6.171, 10.5, 5.595], [0.667, 1.459, 7.485], [8.564, 6.028, 9.976], [4.636, 5.803, 11.9], [4.222, 7.327, 9.822], [5.818, 1.536, 5.134], [7.659, 10.104, 5.019], [1.819, 3.884, 7.736], [4.148, 8.184, 5.684], [5.887, 1.155, 8.335], [1.2, 8.951, 5.743], [4.926, 4.071, 5.581], [9.696, 1.158, 8.075], [5.078, 9.391, 5.094], [9.642, 4.758, 12.04], [6.046, 5.041, 11.607], [1.77, 10.483, 5.755], [5.759, 2.565, 7.544], [4.134, 6.75, 20.824], [4.277, 1.519, 24.243], [0.276, 8.522, 22.654], [7.038, 1.516, 19.135], [4.506, 1.316, 18.447], [5.246, 8.493, 20.522], [6.943, 6.769, 23.14], [3.054, 8.235, 14.809], [4.279, 5.018, 24.242], [3.134, -0.23, 24.664], [5.864, 5.461, 14.895], [5.576, 6.767, 24.612], [3.193, 5.546, 14.71], [0.279, 5.021, 22.654], [5.527, 8.521, 22.656], [1.765, 1.538, 19.145], [0.324, 3.269, 24.609], [8.053, 1.519, 22.851], [8.055, 5.019, 22.849], [2.604, 3.462, 19.213], [3.858, 5.096, 18.969], [5.735, 3.299, 16.427], [4.182, 3.115, 20.483], [5.227, 5.005, 20.522], [7.626, 6.139, 16.983], [6.622, 4.943, 19.093], [8.383, 3.269, 24.662], [10.502, 5.058, 20.567], [5.524, 1.52, 22.656], [3.135, 6.77, 24.664], [9.128, 5.063, 19.053], [9.434, -0.063, 20.412], [0.274, 1.518, 22.652], [9.528, 1.518, 24.239], [3.132, 3.27, 24.667], [2.454, -0.517, 17.157], [5.574, 3.268, 24.612], [9.531, 8.518, 24.242], [6.664, 3.268, 21.022], [9.528, 5.018, 24.239], [0.327, -0.23, 24.611], [7.973, 3.386, 19.405], [1.692, 3.269, 23.138], [2.805, 8.52, 22.852], [7.87, -0.452, 19.169], [5.527, 5.018, 22.655], [9.092, 8.399, 18.96], [8.43, 4.677, 14.84], [4.181, -0.114, 20.624], [8.385, -0.229, 24.667], [4.279, 8.519, 24.241], [6.942, -0.231, 23.141], [9.35, 6.787, 20.831], [10.463, 8.536, 20.53], [7.924, 6.725, 19.314], [1.336, 8.552, 19.118], [2.802, 1.52, 22.854], [2.806, 5.018, 22.852], [5.467, 1.486, 20.508], [5.575, -0.229, 24.614], [1.691, -0.232, 23.137], [2.664, 6.772, 19.314], [9.595, -0.011, 13.698], [8.054, 8.52, 22.858], [1.693, 6.769, 23.138], [6.707, -0.3, 20.952], [8.384, 6.766, 24.666], [0.326, 6.77, 24.61], [6.941, 3.269, 23.138], [1.453, 3.322, 20.982], [0.229, 1.566, 20.536], [2.654, -0.357, 19.256], [1.409, -0.226, 20.999], [6.663, 6.764, 20.956], [5.159, 9.88, 13.525], [1.984, 8.473, 16.294], [9.168, 1.749, 16.907], [3.688, 3.082, 13.718], [4.913, 7.33, 16.432], [0.901, 2.835, 12.776], [4.26, 0.963, 15.627], [6.594, 8.476, 18.991], [8.145, 1.852, 14.96], [7.263, 5.904, 12.22], [2.928, 3.098, 17.068], [2.07, 3.996, 14.104], [4.42, 2.15, 16.841], [1.342, 5.02, 19.053], [8.125, 0.758, 13.602], [7.239, 4.759, 16.018], [4.542, 6.802, 14.886], [0.382, 8.588, 15.78], [1.757, 5.074, 12.52], [8.448, 0.136, 17.16], [2.22, 6.973, 17.22], [9.704, 2.023, 18.623], [5.321, 7.892, 13.583], [7.024, 9.758, 13.935], [8.124, 3.352, 17.147], [3.853, 8.461, 19.037], [9.416, 3.214, 20.816], [1.393, 6.77, 20.978]]}, "run_times": ["melt and quench of 2 cells with the learned potential PET-MAD, 64 runs (174 atoms): 2,649 to 7,517 s each on 4 vCPUs (AMD EPYC, Intel Xeon).", "r²SCAN relaxation, 128 runs (174 atoms): 119 to 996 s each on 16 vCPUs (AMD EPYC, Intel Xeon).", "HSE06 single point, 4 runs (174 atoms): 611 to 1,104 s each on 16 vCPUs (AMD EPYC, Intel Xeon)."]}